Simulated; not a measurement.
{"formula": "YRhSbO", "space_group": "P4/nmm", "property": "Mössbauer parameters", "of": {"nucleus": "121Sb"}, "method": {"name": "r²SCAN", "program": "dft", "known_error": "In our tests its isomer shifts missed 16 measured ones by 0.5 mm/s on average, and its quadrupole couplings missed 83 measured ones of various elements, three of them Sb's, by 10% in the median."}, "notes": ["The parameters are for atoms at rest. Velocities are for the γ ray of 37.13 keV. The coupling is eQVzz, for the ground level's tabulated quadrupole moment Q of −543 mb (Stone, IAEA, INDC(NDS)-0833, 2021).", "The isomer shift is against InSb, from the density at the nucleus by a straight line that is fitted to the measured shifts of 16 sites. In our tests that line put InSb itself at +0.47 mm/s, and not at zero. How well it ranks similar crystals hasn't been tested.", "Spin–orbit coupling is left out, which can move the gradients at and beside Sb. In our tests it moved some heavy elements' by next to nothing, and Bi's in Bi₂Se₃ by over half."], "structure": {"origin_choice": 2, "cell": {"a": 4.1, "c": 8.706}, "sites": [["Y", "2c", 0.25, 0.25, 0.3843], ["Rh", "2a", 0.75, 0.25, 0], ["Sb", "2c", 0.25, 0.25, 0.8214], ["O", "2b", 0.75, 0.25, 0.5]], "relaxed_in": "r²SCAN", "starting_structure": "a guess, made by putting other elements into a known structure and scaling its cell"}, "values": {"sites": {"Sb": {"isomer_shift_mm_per_s": 1.15, "quadrupole_coupling_mm_per_s": 4.12, "Vzz_1e21_V_per_m2": -9.4, "asymmetry": 0, "Vzz_axis": "along c"}}}, "ground_state": {"method": "r²SCAN", "program": "dft", "energy_above_hull_meV_per_atom": 99, "magnetic_order": "none"}, "notes_on_the_results": {"notes": ["By Löwdin's projections, Sb's valence shell holds 1.57 s and 3.52 p electrons, of which the p orbital along the axis of Vzz holds 1.19 electrons, and the two across it 1.17 each on average. These counts move charge from anions to cations, so they compare only between sites with like neighbours, and to about 0.03 electron. In our tests an imbalance of under 0.2 electron followed the gradient poorly. In a few test crystals an s electron was worth about −19 mm/s of shift, and a p electron +1."]}, "run_times": {"this_property": ["r²SCAN single point with electric field gradients (8 atoms, 2,700 k-points): 14 s on 16 vCPUs (AMD EPYC).", "r²SCAN single point with electric field gradients (8 atoms, 1,210 k-points): 19 s on 4 vCPUs (AMD EPYC).", "r²SCAN single point (8 atoms, 576 k-points): 18 s on 4 vCPUs (AMD EPYC).", "Together these used 6.2 vCPU-minutes."]}}